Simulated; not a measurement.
{"formula": "Ti3AlN", "space_group": "Cmcm", "property": "plasma frequency and Fermi velocity", "method": {"name": "r²SCAN", "program": "The DFT code and BoltzTraP2 26.3.1", "known_error": "In our tests on 28 metals, its plasma frequencies missed the measured ones by 13% in the median and were mostly too high, most of all in the magnets Fe and FeSn, at 1.7 and 2.6 times the measured."}, "notes": ["BoltzTraP2 interpolated the bands from 264 irreducible k-points. The sums over the Fermi surface are at 300 K, without spin–orbit coupling. The plasma frequency is Drude's, unscreened. All electrons are taken to have one mean free path λ, which isn't calculated. Correlations that make electrons heavier are left out."], "structure": {"cell": {"a": 3.057, "b": 10.737, "c": 8.417}, "sites": [["Ti", "4c", 0, 0.036, 0.25], ["Ti", "8f", 0, 0.3749, 0.0353], ["Al", "4c", 0, 0.7482, 0.25], ["N", "4a", 0, 0, 0]], "relaxed_in": "r²SCAN", "starting_structure": "a calculated one from the Alexandria database"}, "values": {"plasma_frequency_eV": 3.51, "rms_fermi_velocity_1e5_m_per_s": 3.45, "resistivity_times_mean_free_path_1e-16_ohm_m2": 14.4, "lowest_plasma_frequency_eV": 1.78, "highest_plasma_frequency_eV": 5.11, "resistivity_times_mean_free_path_along_best_axis_1e-16_ohm_m2": 7.27, "resistivity_times_mean_free_path_along_worst_axis_1e-16_ohm_m2": 50.1}, "ground_state": {"method": "r²SCAN", "program": "dft", "energy_above_hull_meV_per_atom": 0, "magnetic_order": "none"}, "notes_on_the_results": {"notes": ["The plasma frequency is 5.11 eV along a, 2.79 along c and 1.78 along b, with a root mean square of 3.51.", "The resistivity times λ is 7.27 × 10⁻¹⁶ Ω m² along a, 19.5 along c and 50.1 along b, with a harmonic mean of 14.4."]}, "run_times": {"this_property": ["r²SCAN single point with band energies, 3 runs (10 atoms, 432 k-points): from 9 s (bands at 120 k-points) to 13 s (bands at 320 k-points) on 16 vCPUs (AMD EPYC), summing to 32 s.", "BoltzTraP2, band interpolation and Boltzmann transport, 2 runs (10 atoms, 7 bands): 3 s (120 irreducible k-points) and 3 s (264 irreducible k-points) on 4 vCPUs (AMD EPYC).", "Together these used 8.9 vCPU-minutes."]}}